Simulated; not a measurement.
{"formula": "Y2HfS5", "space_group": "Cmcm", "property": "lattice thermal conductivity", "of": {"temperature_K": 300}, "method": {"name": "harmonic phonons by finite displacements in r²SCAN+rVV10", "program": "Our DFT code for the forces and phonopy 4.13 for the interpolation, with our own scripts for the force constants and sums", "known_error": "In our tests of r²SCAN, 11 of 136 crystals with a measured structure had an imaginary mode, and in 7 crystals whose lowest mode was at 20i to 73i cm⁻¹, VASP's lay within 9 cm⁻¹ of it."}, "notes": ["Wavevectors q are in the reciprocal axes of the conventional cell.", "The values leave out spin–orbit coupling.", "The remaining notes are on the crystal's structure and ground state.", "The gap in r²SCAN+rVV10 is typically 20 to 30% too narrow, by our tests."], "structure": {"cell": {"a": 5.177, "b": 12.996, "c": 12.648}, "sites": [["Y", "8f", 0, 0.1456, 0.0621], ["Hf", "4c", 0, 0.8082, 0.25], ["S", "4c", 0, 0.2659, 0.25], ["S", "8f", 0, 0.0493, 0.6231], ["S", "8f", 0, 0.31, 0.5842]], "relaxed_in": "r²SCAN+rVV10", "starting_structure": "a calculated one from the Alexandria database"}, "values": {"conductivity_W_per_m_K": null}, "ground_state": {"method": "r²SCAN+rVV10", "program": "our DFT code", "energy_above_hull_meV_per_atom": 116, "magnetic_order": "none"}, "notes_on_the_results": {"notes": ["No conductivity was calculated, since the Boltzmann equation needs every phonon to be real.", "There are imaginary modes at 5 of the 6 wavevectors that were calculated. The lowest calculated mode is 39i cm⁻¹ at q = (1/2, 1/2, 0). It has 100% of its kinetic energy on S, and moves the atoms mostly along a. S moves furthest. So the crystal would distort at 0 K, unless zero-point motion prevents it. Heat can make such a structure stable, which harmonic phonons can't show.", "The remaining notes are on the crystal's structure and ground state.", "The crystal lies 116 meV per atom above another structure of this formula, a measured one (COD 2106527) in space group Pnma."]}, "run_times": {"this_property": ["Our DFT code, r²SCAN+rVV10 single point, 66 runs: from 9 s (16 atoms, 64 k-points) to 65 s (32 atoms, 32 k-points) on 16 vCPUs, summing to 30 min.", "Our DFT code, r²SCAN DFPT permittivity and Born charges with their ground state (16 atoms, 48 k-points, further k-points of its own for the field's response): 21 s on 16 vCPUs (AMD EPYC).", "phonopy, phonon spectrum and thermal properties from given force constants (16 atoms): 7 s on 4 vCPUs (Intel Xeon).", "phonopy, phonon density of states from given force constants (16 atoms): 3 s on 4 vCPUs (Intel Xeon).", "Together these used 8.1 vCPU-hours."]}}